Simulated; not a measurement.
{"formula": "Mg3PtCu2", "space_group": "P-3m1", "property": "optical response and colour of a metal", "method": {"name": "r²SCAN", "program": "dft", "known_error": "In our tests on 21 metals, its reflectance near 633 nm missed the measured one by 4 percentage points in the median, but by 19 to 28 in copper, TiN and AuAl₂, and in an earlier test by 38 in VN."}, "notes": ["The spectrum is that of independent particles, without local fields or spin–orbit coupling. The free electrons' damping isn't calculated, but taken as 0.1 eV. The transitions between bands are smeared by 0.1 eV, and their lifetimes, which would smooth peaks and dips, are left out.", "A reflectance is a flat surface's at normal incidence, and the colour is that of its mirror reflection in daylight. They and ε are means over polarisations. The film is free-standing and has that mean ε, and the sunlight is AM1.5G. The sphere is far smaller than the wavelength, and a value for a range is a mean over photon energy.", "r²SCAN puts the filled d bands of Cu too high, so any transitions from them begin too low, in a true metal by some tenths of an eV.", "The lowest plasmon is taken as the first energy at which ε₁ rises through zero with an ε₂ under 2, or under 5 if that zero is sharp. The strongest peak of energy loss can lie far higher. Over 8 eV ε₁ often grazes zero, so the plasmon can be many eV wide, and another zero could have counted. Its energy hasn't been tested against measurement."], "values": {"unscreened_plasma_energy_of_free_electrons_eV": 7.24, "least_unscreened_plasma_energy_over_polarisations_eV": 7.14, "polarisation_of_plasmon_and_onset": "none, as they are those of the mean ε", "lowest_plasmon_eV": 14.43, "interband_onset_eV": null, "reflectance_percent": {"450 nm": 71, "550 nm": 75, "633 nm": 76, "650 nm": 76}, "permittivity_at_633_nm": {"ε1": -17, "ε2": 13}, "interband_ε2": {"0.5 eV": 80, "0.75 eV": 34, "1 eV": 32, "1.25 eV": 17, "1.5 eV": 14, "2 eV": 12, "3 eV": 5.8, "5 eV": 3.7}, "plasmonic_quality_−ε1/ε2_at_633_nm": 1.3, "colour_CIELAB": {"L*": 89, "a*": 0, "b*": 3, "C*": 3}, "sunlight_absorbed_by_an_opaque_piece_percent": 20, "daylight_through_a_10_nm_film_percent": 30, "width_of_hyperbolic_range_eV": 0.0, "absorption_of_a_small_sphere_in_water_um2_per_um3": {"400 to 700 nm": 19, "700 to 1350 nm": 2.3}, "mean_interband_ε2_from_800_to_2500_nm": 30}, "structure": {"cell": {"a": 4.42, "c": 10.839}, "sites": [["Mg", "2c", 0, 0, 0.2497], ["Mg", "2d", "1/3", "2/3", 0.0829], ["Mg", "2d", "1/3", "2/3", 0.583], ["Pt", "2d", "1/3", "2/3", 0.8328], ["Cu", "1a", 0, 0, 0], ["Cu", "1b", 0, 0, 0.5], ["Cu", "2d", "1/3", "2/3", 0.3331]], "relaxed_in": "r²SCAN", "starting_structure": "a calculated one from the Alexandria database"}, "ground_state": {"method": "r²SCAN", "program": "dft", "energy_above_hull_meV_per_atom": 61, "magnetic_order": "none"}, "notes_on_the_results": {"notes": ["The free electrons' plasma energy is 7.24 eV (7.3 across c and 7.1 along c). The mean ε₁ first rises through zero at 8.66 eV, but with an ε₂ of 2.1 that is too damped to count as a plasmon. With such a loss a zero counts only if its width is under a fifth of its energy, and this one's width is more than that energy. The lowest zero that is sharp, or has little loss, is the plasmon at 14.43 eV.", "The mean ε₂ of the transitions between bands is already over 1 at 0.3 eV, the lowest energy that is looked at, so no onset is given. A clear window, in which it stays under 1 just above the plasmon, is looked for only where the plasmon lies under 5 eV.", "At 633 nm, depending on the polarisation, it reflects 77% across c and 75% along c, a contrast of 2 points.", "The absorption of a small sphere of it in water has no strong, clear peak between 0.5 and 5 eV, but rises to 123 μm² per μm³ by 5 eV. The sphere's plasmon needs ε₁ near −3.5 and a small ε₂."]}, "run_times": {"this_property": ["r²SCAN single point with independent-particle optics (12 atoms, 400 k-points, 154 bands, k·p interpolation between the k-points): 2.0 min on 4 vCPUs (AMD EPYC)."]}}